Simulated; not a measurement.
{"formula": "Co28Ni", "space_group": "I-43m", "property": "magnetocrystalline anisotropy and orbital moments", "method": {"name": "r²SCAN with spin–orbit coupling, by second variation with a local stand-in for r²SCAN's exchange–correlation kernel in the spins' response", "program": "dft", "known_error": "We haven't tested its orbital moments against measurements."}, "notes": ["Orbital moments are means over a site's atoms, within atomic spheres, in second variation, and positive where parallel to the atom's spin.", "The finest k-mesh has 125 points, with 174 empty bands and a smearing of 0.1 eV.", "An element's sites are numbered as they come in the structure.", "The remaining notes are on the crystal's structure and ground state.", "r²SCAN puts the magnetic metals Cr, Fe and Co too low in energy beside many of their compounds, so one that has been made can seem unstable, most of all where that element is among its competing phases.", "r²SCAN can give a metal moments that are too large, or that the real one lacks, and can choose the wrong order."], "values": {"anisotropy_constant_MJ_per_m3": null, "spin_magnetisation_T": 1.91, "orbital_moments_μB": {"spins along a": {"Co1": 0.076, "Co2": 0.063, "Co3": 0.071, "Ni": 0.029}}}, "structure": {"cell": {"a": 8.573}, "sites": [["Co", "8c", 0.1801, 0.1801, 0.1801], ["Co", "24g", 0.0907, 0.0907, 0.7184], ["Co", "24g", 0.1423, 0.1423, 0.4595], ["Ni", "2a", 0, 0, 0]], "relaxed_in": "r²SCAN", "starting_structure": "a calculated one from the Open Quantum Materials Database"}, "ground_state": {"method": "r²SCAN", "program": "dft", "energy_above_hull_meV_per_atom": 48, "magnetic_order": "ferromagnetic"}, "notes_on_the_results": {"notes": ["Spin–orbit coupling is added to the collinear state by second variation. In r²SCAN the spin moments within atomic spheres are Co1 2.06, Co2 1.92, Co3 1.95, Ni 0.66 μB.", "The crystal and its order are cubic, so to second order in the coupling no direction is favoured. The fourth-order constant that is left isn't calculated. In a metal it is usually some hundredths of a MJ/m³, but can be much more where an atom has a large orbital moment."]}, "run_times": {"this_property": ["r²SCAN single point with force-theorem magnetic anisotropy (29 atoms, 5×5×5 k-mesh, spin-polarised): 2.3 min on 16 vCPUs (AMD EPYC)."]}}